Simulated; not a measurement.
{"formula": "SrIn2SnCl6", "space_group": "R3", "property": "electric field gradients and quadrupole couplings", "method": {"name": "r²SCAN+rVV10", "program": "dft", "known_error": "In our tests on 74 crystals, 83 quadrupole couplings of various elements lay typically 10% from the measured ones, and within 25% four times in five, though small ones can be far off."}, "notes": ["The gradients are for atoms at rest. Vzz is the tensor's principal value of largest size. A coupling is the size of eQVzz/h, for the isotope's tabulated quadrupole moment Q (Stone, IAEA, INDC(NDS)-0833, 2021). A site's number counts its element's sites in the structure's order.", "Spin–orbit coupling is left out, which can move the gradients at and beside In and Sn. In our tests it moved some heavy elements' by next to nothing, and Bi's in Bi₂Se₃ by over half.", "The remaining notes are on the crystal's structure and ground state.", "The gap of a halide in r²SCAN+rVV10 is typically 25 to 35% too narrow, by our tests."], "caution": "The crystal's structure or ground state is in some doubt; see the notes after the results.", "values": {"sites": {"Sr": {"Vzz_1e21_V_per_m2": 2.63, "asymmetry": 0.0, "isotope": "87Sr", "quadrupole_coupling_size_MHz": 19.4, "highest_NQR_line_MHz": 3.23}, "In1": {"Vzz_1e21_V_per_m2": -5.55, "asymmetry": 0.0, "isotope": "115In", "quadrupole_coupling_size_MHz": 104, "highest_NQR_line_MHz": 17.3}, "In2": {"Vzz_1e21_V_per_m2": -2.92, "asymmetry": 0.0, "isotope": "115In", "quadrupole_coupling_size_MHz": 54.4, "highest_NQR_line_MHz": 9.07}, "Sn": {"Vzz_1e21_V_per_m2": -4.05, "asymmetry": 0.0}, "Cl1": {"Vzz_1e21_V_per_m2": 3.61, "asymmetry": 0.42, "Vzz_axis": "at 58° to its shortest bond (to Sr)", "isotope": "35Cl", "quadrupole_coupling_size_MHz": 7.13, "highest_NQR_line_MHz": 3.67}, "Cl2": {"Vzz_1e21_V_per_m2": 6.47, "asymmetry": 0.75, "Vzz_axis": "at 12° to its shortest bond (to Sn)", "isotope": "35Cl", "quadrupole_coupling_size_MHz": 12.8, "highest_NQR_line_MHz": 6.96}}}, "structure": {"cell": {"a": 7.995, "c": 15.797}, "sites": [["Sr", "3a", 0, 0, 0], ["In", "3a", 0, 0, 0.2579], ["In", "3a", 0, 0, 0.7559], ["Sn", "3a", 0, 0, 0.5014], ["Cl", "9b", 0.06, 0.4196, 0.7929], ["Cl", "9b", 0.0574, 0.6211, 0.2834]], "relaxed_in": "r²SCAN+rVV10", "starting_structure": "a calculated one from the Alexandria database"}, "ground_state": {"method": "r²SCAN+rVV10", "program": "dft", "energy_above_hull_meV_per_atom": 88, "magnetic_order": "none"}, "notes_on_the_results": {"notes": ["By Löwdin's projections, Cl1's p orbital along the axis of Vzz holds 1.77 electrons, and the two across it 1.84 each on average; Cl2's p orbital along the axis of Vzz holds 1.74 electrons, and the two across it 1.85 each on average. These counts move charge from anions to cations, so they compare only between sites with like neighbours, and to about 0.03 electron. In our tests an imbalance of under 0.2 electron followed the gradient poorly.", "The remaining notes are on the crystal's structure and ground state.", "The crystal's relaxation moved far from the starting structure."]}, "run_times": {"this_property": ["r²SCAN+rVV10 single point with electric field gradients (10 atoms, 162 k-points): 55 s on 4 vCPUs (Intel Xeon).", "r²SCAN+rVV10 single point (10 atoms, 162 k-points): 73 s on 4 vCPUs (Intel Xeon).", "Together these used 8.5 vCPU-minutes."]}}